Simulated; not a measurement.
{"formula": "Zr6Ru5Zn", "space_group": "Immm", "property": "Mössbauer parameters", "of": {"nucleus": "99Ru"}, "method": {"name": "r²SCAN", "program": "dft", "known_error": "In our tests its isomer shifts missed 11 measured ones by 0.06 mm/s on average, of a range of 1.9."}, "notes": ["The parameters are for atoms at rest. Velocities are for the γ ray of 89.4 keV. The coupling is eQVzz, for the excited level's tabulated quadrupole moment Q of +231 mb (Stone, IAEA, INDC(NDS)-0833, 2021). A site's number counts its element's sites in the structure's order.", "The isomer shift is against Ru metal, from the density at the nucleus by a straight line that is fitted to the measured shifts of 11 sites. Four of those are complex ions, which we calculated in salts of our own choice. We haven't compared this nucleus's calculated couplings with measured ones."], "structure": {"cell": {"a": 4.623, "b": 6.543, "c": 13.895}, "sites": [["Zr", "4g", 0, 0.2462, 0], ["Zr", "8l", 0, 0.2512, 0.3319], ["Ru", "2b", 0, 0.5, 0.5], ["Ru", "4i", 0, 0, 0.1671], ["Ru", "4j", 0.5, 0, 0.3341], ["Zn", "2c", 0.5, 0.5, 0]], "relaxed_in": "r²SCAN", "starting_structure": "a calculated one from the Alexandria database"}, "values": {"sites": {"Ru1": {"isomer_shift_mm_per_s": 0.04, "quadrupole_coupling_mm_per_s": 0.04, "Vzz_1e21_V_per_m2": 0.52, "asymmetry": 0.6, "Vzz_axis": "along a"}, "Ru2": {"isomer_shift_mm_per_s": -0.05, "quadrupole_coupling_mm_per_s": null}, "Ru3": {"isomer_shift_mm_per_s": 0.04, "quadrupole_coupling_mm_per_s": 0.05, "Vzz_1e21_V_per_m2": 0.66, "asymmetry": 0.53, "Vzz_axis": "along b"}}, "mean_isomer_shift_mm_per_s": 0.0}, "ground_state": {"method": "r²SCAN", "program": "dft", "energy_above_hull_meV_per_atom": 36, "magnetic_order": "none"}, "notes_on_the_results": {"notes": ["At Ru1, a coarser mesh of k-points changes the quadrupole coupling by 0.01 mm/s.", "At Ru2 the calculation gives a quadrupole coupling eQVzz of 0.00 mm/s, from Vzz = +0.052 along a and η = 0.19 (a coarser mesh of k-points changes it by 0.02 mm/s), with Vzz in 10²¹ V/m². The mesh changes the quadrupole coupling by more than its size, so it isn't given as a value.", "At Ru3, a coarser mesh of k-points changes the quadrupole coupling by 0.01 mm/s.", "By Löwdin's projections, Ru1's d orbitals hold 7.42 electrons, and dxy + dx²−y² − (dxz + dyz)/2 − dz² is 0.00, with z along the axis of Vzz; Ru2's d orbitals hold 7.43 electrons, and dxy + dx²−y² − (dxz + dyz)/2 − dz² is −0.01, with z along the axis of Vzz; Ru3's d orbitals hold 7.42 electrons, and dxy + dx²−y² − (dxz + dyz)/2 − dz² is 0.00, with z along the axis of Vzz. These counts move charge from anions to cations, so they compare only between sites with like neighbours, and to about 0.03 electron. A positive imbalance makes Vzz more positive, but uneven p orbitals, which aren't counted, often outweigh it."]}, "run_times": {"this_property": ["r²SCAN single point with electric field gradients, 2 runs (12 atoms): 9 s (432 k-points) and 15 s (960 k-points) on 16 vCPUs (AMD EPYC).", "r²SCAN single point (12 atoms, 432 k-points): 10 s on 16 vCPUs (AMD EPYC).", "Together these used 9.1 vCPU-minutes."]}}